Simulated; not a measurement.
{"material": "Fm-3m YSe(100) on Pm-3n V₃Sb(110)", "family": "joints between two conductors", "design": {"substrate": "V3Sb", "film": "YSe", "fit": 1}, "method": "One abrupt interface between two stoichiometric slabs in vacuum, at 0 K, with the film strained to the substrate. Each crystal was relaxed beforehand in r²SCAN+rVV10 in VASP. The learned potential PET-MAD ranked its faces and endings, and with D3 chose the arrangement, and but for a ferromagnet set the film's thinning and inner displacements and each slab's far face, which DFT holds as they are. r²SCAN+rVV10 in our DFT code (PAW, 480 eV, dipole correction) relaxed up to 6 Å on each side of the interface, and the same atoms of each slab alone, for up to three pairs of endings. The values are those of the pair with the highest work of separation less what its two cuts cost in the potential.", "check_against_measurements": {"summary": "The works were compared with published values for 30 pairs. The 6 pairs of solid elements, whose values rest on estimated surface energies, were 0.27 J/m² off (root mean square), but the 24 of a metal on a carbide, nitride or boride, mostly measured as liquid drops and then raised by 28% (the median by which the solid metals' calculated surface energies exceed their liquids' measured surface tensions), were 1.3 J/m² too high on average, and their differences hardly beat predicting none (1.15 against 1.26 J/m²). The work functions of 41 faces, nearly all of elements, were 0.31 eV off, and 0.11 eV too low on average. Works between other compounds, and the distance, are unchecked. About a fifth of the library was added after this comparison: most of its magnets, ordered alloys and semimetals, every crystal of over 24 atoms, and those with Pr, Nd or a noble gas.", "properties": {"work of separation": {"bar": "missed, with an error in a change of 1.18 J/m², against a bar of 0.45 and 1.44 for predicting no change", "least_change_taken_as_resolved": "1.45 J/m²"}, "contact potential": {"bar": "missed, with an error in a change of 0.41 eV, against a bar of 0.30 and 0.82 for predicting no change", "least_change_taken_as_resolved": "0.45 eV"}}}, "known_limit": "Where a line on other endings gives only their values, their warnings weren't printed. Such an ending may have a field, charge in its bands, next to no gap or rearranged atoms, as about half of those in a test of junctions did.", "warnings": ["Nothing tests whether the two crystals would react, or whether this interface could be grown. Other faces, endings or oxygen contents can give very different values."], "substrate": {"formula": "V3Sb", "space_group": "Pm-3n", "lattice_lengths_A": [4.899, 4.899, 4.899], "face": "(110)", "cells_in_the_ending": 1, "outer_planes_before_relaxing": "V₂, V₂ at 0.9 Å, V₂ at 1.7 Å, Sb₂ at 2.6 Å", "bare_work_function_eV": 3.84}, "film": {"formula": "YSe", "space_group": "Fm-3m", "lattice_lengths_A": [5.742, 5.742, 5.742], "face": "(100)", "cells_in_the_ending": 1, "outer_planes_before_relaxing": "YSe, YSe at 2.9 Å", "bare_work_function_eV": 2.74}, "fit": "6 cells of YSe(100) on 3 of V₃Sb(110), with [011] along [1-11], in 101.8 Å² and 156 atoms; the film is strained by +4.5% and −1.5% in the plane and −0.1% along its normal", "values": {"work_of_separation_J_per_m2": 2.57, "shortest_distance_across_A": 2.45, "contact_potential_eV": -1.09}, "standard_errors": {}, "definitions": {"work_of_separation_J_per_m2": "The energy to part the interface into two relaxed slabs, with the film still strained.", "shortest_distance_across_A": "The shortest distance between an atom of the substrate and one of the film.", "contact_potential_eV": "The film's work function less the substrate's, on the bare faces that join."}, "search": ["the learned potential PET-MAD, with D3's dispersion, relaxed 30 placings of 3 pairs of endings, and has a work of separation of 2.82 J/m² for this one", "V₃Sb ends, before relaxing and in one cell of its face, in V₂, V₂ at 0.9 Å, V₂ at 1.7 Å, Sb₂ at 2.6 Å", "YSe ends, before relaxing and in one cell of its face, in YSe, YSe at 2.9 Å"], "other_endings": ["in the same DFT with V₃Sb ending in Sb, V₂ at 0.9 Å, V₂ at 1.7 Å, V₂ at 2.6 Å, which ranks 1.18 J/m² behind: contact potential −1.73 eV and work of separation 1.37 J/m²"], "bonding": "shortest distance across 2.45 Å (Se–V, the film's atom first); contacts within 1.17 times their covalent radii and 0.7 Å of both atoms' shortest: Se–V 6.9 per nm² at 2.45–2.63 Å, Y–V 19.6 per nm² at 2.98–3.67 Å", "structure": {"cell_A": [[4.899, 6.928, 0.0], [-9.797, 6.928, 0.0], [0.0, 0.0, 40.32]], "symbols": "Sb Sb V V V V V V Sb Sb V V V V V V Sb Sb V V V V V V Sb Sb V V V V V V Sb Sb V V V V V V Sb Sb V V V V V V Sb Sb V V V V V V Sb Sb V V V V V V Sb Sb V V V V V V Sb Sb V V V V V V Sb Sb V V V V V V Sb Sb V V V V V V Y Se Y Se Y Se Y Se Y Se Y Se Y Se Y Se Y Se Y Se Y Se Y Se Y Se Y Se Y Se Y Se Y Se Y Se Y Se Y Se Y Se Y Se Y Se Y Se Y Se Y Se Y Se Y Se Y Se Y Se", "substrate_atoms": 96, "positions_from_the_learned_potential_A": [[-4.9, 6.94, 6.79], [-2.45, 10.38, 6.79], [-7.35, 6.1, 7.7], [-4.9, 11.22, 7.7], [-3.68, 8.66, 8.58], [-1.22, 8.66, 8.58], [-2.45, 11.31, 9.36], [-4.9, 12.94, 9.36], [-4.9, 10.39, 10.28], [-2.45, 6.93, 10.28], [-2.45, 9.52, 11.11], [-4.9, 7.8, 11.11], [-3.67, 12.12, 11.98], [-6.12, 5.2, 11.98], [-2.45, 7.79, 12.85], [-4.9, 9.53, 12.85], [-4.9, 6.93, 13.71], [-2.45, 10.39, 13.71], [-7.34, 6.05, 14.55], [-4.9, 11.27, 14.54], [-3.66, 8.65, 15.4], [-1.22, 8.66, 15.43], [-2.41, 11.29, 16.3], [-4.9, 13.0, 16.3], [-4.88, 10.35, 17.07], [-2.52, 6.98, 17.18], [-2.45, 9.61, 18.26], [-4.96, 7.86, 18.31], [-3.64, 12.17, 18.7], [-6.02, 5.34, 18.7], [-2.02, 7.77, 19.69], [-4.72, 10.1, 19.69], [0.0, 0.01, 6.79], [-7.35, 10.38, 6.79], [2.45, 6.1, 7.7], [-0.0, 4.29, 7.7], [-8.57, 8.66, 8.58], [-6.12, 8.66, 8.58], [2.45, 4.38, 9.36], [-0.0, 6.01, 9.36], [-0.0, 3.47, 10.28], [-7.35, 6.93, 10.28], [-7.35, 9.52, 11.11], [0.0, 0.88, 11.11], [1.22, 5.2, 11.98], [-6.12, 12.12, 11.98], [-7.35, 7.79, 12.85], [0.0, 2.6, 12.85], [0.0, 0.0, 13.71], [2.45, 3.46, 13.71], [2.44, 6.05, 14.55], [-0.01, 4.34, 14.56], [1.22, 1.73, 15.37], [-6.11, 8.67, 15.39], [2.44, 4.32, 16.3], [-0.04, 6.02, 16.3], [-0.0, 3.34, 17.09], [-7.36, 7.03, 17.07], [-7.32, 9.55, 18.21], [-0.01, 0.82, 18.23], [1.21, 5.11, 18.69], [-6.14, 12.08, 18.69], [-7.08, 7.51, 19.65], [-0.38, 2.84, 19.66], [0.0, 6.94, 6.79], [-2.45, 3.45, 6.79], [-2.45, 6.1, 7.7], [-4.9, 4.29, 7.7], [1.22, 8.66, 8.58], [-1.22, 1.73, 8.58], [-2.45, 4.38, 9.36], [-4.9, 6.01, 9.36], [-4.9, 3.47, 10.28], [2.45, 6.93, 10.28], [-2.45, 2.59, 11.11], [0.0, 7.8, 11.11], [-3.67, 5.2, 11.98], [-1.22, 5.2, 11.98], [2.45, 7.79, 12.85], [-0.0, 9.53, 12.85], [-0.0, 6.93, 13.71], [-2.45, 3.46, 13.71], [-2.45, 6.05, 14.6], [-4.9, 4.34, 14.59], [1.21, 8.67, 15.41], [-1.24, 1.71, 15.38], [-2.44, 4.33, 16.33], [-4.91, 6.07, 16.34], [-4.85, 3.45, 17.18], [2.44, 6.97, 17.1], [-2.43, 2.54, 18.32], [-0.02, 7.79, 18.16], [-3.56, 5.1, 19.18], [-1.25, 5.14, 18.69], [1.94, 7.15, 19.71], [-0.29, 9.58, 19.72], [-0.92, 5.64, 33.16], [1.94, 6.22, 33.53], [1.95, 6.22, 30.58], [-0.91, 5.65, 30.45], [-0.91, 5.64, 27.66], [1.95, 6.22, 27.66], [1.94, 6.23, 24.87], [-0.92, 5.65, 24.71], [-0.9, 5.61, 21.59], [1.93, 6.31, 22.09], [2.35, 3.34, 33.16], [-4.59, 10.84, 33.53], [-4.59, 10.84, 30.58], [2.35, 3.34, 30.45], [-7.44, 10.26, 27.66], [-4.58, 10.84, 27.66], [-4.58, 10.82, 24.87], [2.36, 3.35, 24.75], [2.35, 3.54, 21.25], [-4.66, 10.68, 22.11], [-4.18, 7.95, 33.16], [-1.32, 8.53, 33.53], [-1.32, 8.53, 30.58], [-4.18, 7.96, 30.45], [-4.17, 7.95, 27.66], [-1.32, 8.53, 27.66], [-1.32, 8.53, 24.83], [-4.17, 7.93, 24.71], [-4.38, 7.72, 21.56], [-1.25, 8.59, 21.96], [1.53, 9.11, 33.16], [-0.51, 2.76, 33.53], [-0.5, 2.76, 30.58], [1.54, 9.11, 30.45], [1.54, 9.11, 27.66], [-0.5, 2.76, 27.66], [-0.51, 2.76, 24.88], [1.54, 9.12, 24.77], [-3.11, 2.25, 21.83], [-0.34, 2.73, 22.13], [4.8, 6.8, 33.16], [-7.04, 7.38, 33.53], [-7.04, 7.38, 30.58], [4.8, 6.8, 30.45], [-4.99, 13.73, 27.66], [-7.03, 7.38, 27.66], [-7.03, 7.38, 24.87], [-4.99, 13.71, 24.74], [-5.03, 13.56, 21.22], [-7.19, 7.43, 22.12], [-1.73, 11.42, 33.16], [-3.77, 5.07, 33.53], [-3.77, 5.07, 30.58], [-1.73, 11.42, 30.45], [-1.72, 11.42, 27.66], [-3.76, 5.07, 27.66], [-3.76, 5.06, 24.74], [-1.73, 11.41, 24.71], [-1.95, 11.47, 21.44], [-3.85, 4.96, 21.82]], "relaxed_positions_A": [[-4.9, 6.94, 6.79], [-2.45, 10.38, 6.79], [-7.35, 6.1, 7.7], [-4.9, 11.22, 7.7], [-3.68, 8.66, 8.58], [-1.22, 8.66, 8.58], [-2.45, 11.31, 9.36], [-4.9, 12.94, 9.36], [-4.9, 10.39, 10.28], [-2.45, 6.93, 10.28], [-2.45, 9.52, 11.11], [-4.9, 7.8, 11.11], [-3.67, 12.12, 11.98], [-6.12, 5.2, 11.98], [-2.45, 7.79, 12.85], [-4.9, 9.53, 12.85], [-4.9, 6.93, 13.71], [-2.45, 10.39, 13.71], [-7.34, 6.04, 14.58], [-4.9, 11.28, 14.55], [-3.66, 8.63, 15.41], [-1.23, 8.66, 15.44], [-2.42, 11.31, 16.31], [-4.91, 12.99, 16.3], [-4.88, 10.35, 17.07], [-2.51, 6.95, 17.18], [-2.47, 9.55, 18.25], [-4.92, 7.88, 18.32], [-3.67, 12.18, 18.72], [-6.11, 5.26, 18.73], [-2.12, 7.74, 19.7], [-4.71, 10.04, 19.69], [0.0, 0.01, 6.79], [-7.35, 10.38, 6.79], [2.45, 6.1, 7.7], [-0.0, 4.29, 7.7], [-8.57, 8.66, 8.58], [-6.12, 8.66, 8.58], [2.45, 4.38, 9.36], [-0.0, 6.01, 9.36], [-0.0, 3.47, 10.28], [-7.35, 6.93, 10.28], [-7.35, 9.52, 11.11], [0.0, 0.88, 11.11], [1.22, 5.2, 11.98], [-6.12, 12.12, 11.98], [-7.35, 7.79, 12.85], [0.0, 2.6, 12.85], [0.0, 0.0, 13.71], [2.45, 3.46, 13.71], [2.45, 6.04, 14.55], [-0.01, 4.34, 14.59], [1.22, 1.73, 15.39], [-6.12, 8.66, 15.4], [2.44, 4.32, 16.31], [-0.03, 5.99, 16.3], [0.01, 3.33, 17.13], [-7.37, 7.04, 17.12], [-7.27, 9.56, 18.27], [-0.08, 0.81, 18.27], [1.2, 5.11, 18.73], [-6.11, 12.12, 18.69], [-6.96, 7.48, 19.71], [-0.43, 2.9, 19.71], [0.0, 6.94, 6.79], [-2.45, 3.45, 6.79], [-2.45, 6.1, 7.7], [-4.9, 4.29, 7.7], [1.22, 8.66, 8.58], [-1.22, 1.73, 8.58], [-2.45, 4.38, 9.36], [-4.9, 6.01, 9.36], [-4.9, 3.47, 10.28], [2.45, 6.93, 10.28], [-2.45, 2.59, 11.11], [0.0, 7.8, 11.11], [-3.67, 5.2, 11.98], [-1.22, 5.2, 11.98], [2.45, 7.79, 12.85], [0.0, 9.53, 12.85], [0.0, 6.93, 13.71], [-2.45, 3.46, 13.71], [-2.45, 6.04, 14.61], [-4.9, 4.35, 14.62], [1.2, 8.68, 15.42], [-1.24, 1.72, 15.4], [-2.43, 4.32, 16.34], [-4.93, 6.07, 16.35], [-4.85, 3.44, 17.19], [2.43, 6.96, 17.09], [-2.45, 2.5, 18.32], [-0.01, 7.78, 18.21], [-3.63, 5.16, 19.21], [-1.23, 5.15, 18.73], [2.09, 7.26, 19.69], [-0.31, 9.52, 19.72], [-0.89, 5.69, 33.19], [1.97, 6.27, 33.56], [1.98, 6.27, 30.61], [-0.88, 5.69, 30.48], [-0.88, 5.69, 27.69], [1.98, 6.27, 27.69], [1.97, 6.32, 24.84], [-0.88, 5.69, 24.73], [-0.81, 5.66, 21.63], [2.02, 6.39, 22.06], [2.38, 3.38, 33.19], [-4.56, 10.88, 33.56], [-4.56, 10.88, 30.61], [2.38, 3.38, 30.48], [-7.41, 10.31, 27.69], [-4.55, 10.88, 27.69], [-4.54, 10.84, 24.85], [2.39, 3.4, 24.77], [2.38, 3.51, 21.31], [-4.59, 10.78, 22.08], [-4.15, 8.0, 33.19], [-1.29, 8.58, 33.56], [-1.29, 8.58, 30.61], [-4.15, 8.0, 30.48], [-4.14, 8.0, 27.69], [-1.29, 8.57, 27.69], [-1.27, 8.57, 24.79], [-4.13, 7.98, 24.79], [-4.29, 7.86, 21.83], [-1.26, 8.61, 21.94], [1.56, 9.15, 33.19], [-0.48, 2.8, 33.56], [-0.47, 2.8, 30.61], [1.57, 9.15, 30.48], [1.57, 9.15, 27.69], [-0.47, 2.8, 27.69], [-0.51, 2.81, 24.87], [1.56, 9.17, 24.82], [-3.13, 2.36, 21.93], [-0.32, 2.78, 22.15], [4.83, 6.84, 33.19], [-7.01, 7.42, 33.56], [-7.0, 7.42, 30.61], [4.83, 6.84, 30.48], [-4.96, 13.77, 27.69], [-7.0, 7.42, 27.69], [-6.97, 7.42, 24.87], [-4.96, 13.75, 24.78], [-4.93, 13.67, 21.24], [-7.12, 7.47, 22.15], [-1.7, 11.46, 33.19], [-3.74, 5.11, 33.56], [-3.74, 5.11, 30.61], [-1.7, 11.46, 30.48], [-1.69, 11.46, 27.69], [-3.73, 5.11, 27.69], [-3.73, 5.1, 24.71], [-1.7, 11.46, 24.73], [-1.79, 11.52, 21.58], [-3.74, 5.09, 21.84]], "largest_force_eV_per_A": 0.058}, "run_times": ["structure search with the learned potential PET-MAD and D3 (156 atoms): 357 s on 16 vCPUs (AMD EPYC).", "r²SCAN+rVV10 relaxation of a slab in our DFT code, 5 runs (60 to 156 atoms): 44 to 783 s each on 16 vCPUs (AMD EPYC, Intel Xeon).", "r²SCAN+rVV10 single point of a slab in our DFT code, 2 runs (156 atoms): 228 to 343 s each on 60 vCPUs (AMD EPYC).", "r²SCAN+rVV10 single point of a slab in our DFT code, 3 runs (60 to 96 atoms): 28 to 159 s each on 16 vCPUs (AMD EPYC)."]}